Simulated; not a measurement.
{"formula": "Ca2Rh5ZnB2", "space_group": "P4/mbm", "property": "Bader charges", "method": {"name": "r²SCAN, with Bader's analysis of the density", "program": "our DFT code", "known_error": "In our tests on over 100 crystals, our DFT code's and VASP's mean charges of an element differed by 0.01 e in the median, and by about 0.3 e at most, in perchlorates, where our DFT code's match a calculation with all the electrons."}, "notes": ["Sites are numbered by element in the order of the structure's list, and are given only where an element's atoms differ by 0.05 e or more.", "A Bader charge is not an oxidation state: in a salt it's usually smaller, and in an alloy it also counts how the atoms share the space.", "Our own script averages the atoms' charges, and gives any maximum of the density on a bond between two like atoms of a non-metal or metalloid to those atoms.", "Electrons between the atoms, as in an electride, count as an atom's unless the density has a maximum there."], "structure": {"cell": {"a": 9.634, "c": 2.981}, "sites": [["Ca", "4g", 0.1765, 0.6765, 0], ["Rh", "2c", 0, 0.5, 0.5], ["Rh", "8j", 0.0692, 0.2207, 0.5], ["Zn", "2a", 0, 0, 0], ["B", "4g", 0.3755, 0.8755, 0]], "relaxed_in": "r²SCAN", "starting_structure": "a calculated one from the Alexandria database"}, "values": {"mean_charges_e": {"Ca": 1.3, "Rh": -0.54, "Zn": 0.22, "B": -0.06}, "charges_of_unlike_sites_e": {"Rh1": -0.41, "Rh2": -0.57}, "mean_basin_volumes_Å3": {"Ca": 11.1, "Rh": 17.6, "Zn": 12.8, "B": 7.6}}, "ground_state": {"method": "r²SCAN", "program": "our DFT code", "energy_above_hull_meV_per_atom": 13, "magnetic_order": "none"}, "run_times": {"this_property": ["Our DFT code, r²SCAN single point with Bader charges (20 atoms, 324 k-points): 25 s on 16 vCPUs (Intel Xeon)."]}}